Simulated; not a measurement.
{"material": "amorphous Tm₀.₇Al₀.₃O₀.₉₁N₀.₃₉ on SiGe₃", "family": "amorphous insulators on silicon, germanium and other cubic channels", "design": {"channel": "SiGe3", "host": "Tm", "guest": "Al", "share": 0.3, "nitrogen": 0.3}, "what": "one periodic stack of amorphous Tm₀.₇Al₀.₃O₀.₉₁N₀.₃₉ and SiGe₃(001), with two interfaces", "formula": "Al17Tm39Ge64N26O61Si24", "method": "A stack is periodic, with two abrupt interfaces on SiGe₃(001), and has no native oxide, interlayer, hydrogen or fixed charge. The insulator has just enough extra anions to take the electrons of the faces' cut bonds. The channel is an unstrained, ordered cell of eight atoms, and not a random alloy. The insulator was melted and quenched between the faces by the learned potential PET-MAD, with every mass set to 25 u, under restraints that keep the channel whole, its back bonds free of anions, the anions apart and the film unpolarised. Then r²SCAN relaxed it for up to about eight steps at one k-point, with the channel's inner planes held, and lined up the two sides by the potentials at their atoms. The insulator's edges are medians over 6 cells of the glass alone, which PET-MAD quenched and r²SCAN relaxed. They are from PBE0 with 1/ε∞ of exact exchange, in one snapshot of PET-MAD's zero-point and 300 K vibrations. The channel's edges are HSE06's at r²SCAN's lattice, with the valence edge raised as spin–orbit coupling raises r²SCAN's. The code is our DFT code, but for the channel's lattice and spin–orbit shift and the glass's ε∞, which are VASP's.", "check_against_measurements": {"summary": "This method failed its check, against internal photoemission from one group on 12 channels and photoemission from seven groups on silicon. Between channels, a change in the insulator's conduction edge over the channel's valence edge was 0.68 eV off (root mean square), where 0.5 was allowed and predicting no change gives 0.70. A change of insulator was 0.69 eV off for electrons, against 0.64, and 0.87 for holes, against 0.92. Without silica, both were about twice as far off as predicting no change. Against internal photoemission, the conduction edges of insulators other than silica lay 0.5 eV too low on silicon, on average, and 0.5 eV too high on germanium. Barriers for holes were 0.7 eV too high on average, and Al₂O₃'s and HfO₂'s on silicon 0.9 to 2.3 eV too high. Nine of the alloy channels weren't compared, SiGe among them. The channel's gap, which the barrier for electrons subtracts, is unchecked, as are the density, the permittivity and the bonds.", "properties": {}}, "known_limit": "Where our DFT code holds a lanthanide's 4f shell in the core, it uses pslibrary's PAW files with an added f projector. That projector was set by agreement with VASP, so a repeat in VASP isn't wholly independent.", "caveats": ["The potential feels no long-range field, and it sets where the ions near the interface end up, and so the interface's dipole. Melting eight pairs again in r²SCAN moved their mean barriers by up to 0.7 eV, and the standard errors leave that out.", "A stack has a gap if r²SCAN gives it over 0.3 eV at its one k-point. The others are averaged in, and the mean is unsound if they are the majority.", "The learned potential treated Tm as Lu. DFT has Tm with its 4f shell in the core, so the edges leave out any 4f levels.", "By our own rule, a cell is partly crystallised if its cations' strongest Bragg peak is over half a perfect crystal's. Glassy ones have 0.15 to 0.4 of it, and some lie between.", "The hybrid's gaps of these glasses can miss those of real films by about 2 eV either way. Silica's is 9.9 eV against a measured 8.9 (Afanas'ev and Stesmans, 2000)."], "this_stack": {"electron_barrier_ev": 1.556, "hole_barrier_ev": 1.829, "r2scan_gap_at_one_k_point_ev": 0.448}, "mean_of_all_stacks": {"electron_barrier_ev": 2.014, "hole_barrier_ev": 1.37, "percent_with_a_gap": 50.0}, "partly_crystallised": false, "strongest_bragg_peak_of_the_cations": 0.162, "mean_atom_of_the_channel_faces": {"bonds_to_insulator_anions": 1.875, "bonds_to_insulator_cations": 0.125, "bonds_along_the_face": 0.0, "share_with_under_four_bonds": 0.062}, "largest_force_left_ev_angstrom": 0.086, "quench_ps": 13.8, "structure_from_learned_potential": {"lattice_angstrom": [[11.229, 0.0, 0.0], [0.0, 11.229, 0.0], [0.0, 0.0, 31.801]], "sites_fractional": [["Ge", 0.0412, 0.0087, 0.442], ["Ge", 0.2383, 0.2294, 0.4404], ["Ge", 0.9761, 0.4434, 0.4462], ["Ge", 0.2668, 0.7554, 0.4341], ["Ge", 0.5543, 0.0376, 0.449], ["Ge", 0.763, 0.2464, 0.4413], ["Ge", 0.5049, 0.5044, 0.4453], ["Ge", 0.7276, 0.7345, 0.439], ["Ge", 0.3924, 0.1209, 0.3996], ["Ge", 0.3775, 0.6126, 0.3941], ["Ge", 0.8835, 0.1134, 0.3979], ["Ge", 0.8823, 0.6134, 0.4023], ["Si", 0.1242, 0.3654, 0.396], ["Si", 0.1396, 0.8794, 0.3922], ["Si", 0.6297, 0.3726, 0.399], ["Si", 0.6265, 0.8886, 0.3977], ["Si", 0.2601, 0.0062, 0.3528], ["Si", 0.2452, 0.494, 0.3535], ["Si", 0.7538, 0.998, 0.3536], ["Si", 0.7503, 0.4997, 0.3555], ["Ge", 0.9987, 0.2463, 0.3529], ["Ge", 0.0015, 0.7502, 0.3556], ["Ge", 0.5025, 0.2549, 0.3542], ["Ge", 0.503, 0.7536, 0.3545], ["Ge", 0.1264, 0.1236, 0.309], ["Ge", 0.3736, 0.3764, 0.309], ["Ge", 0.1264, 0.6236, 0.309], ["Ge", 0.3736, 0.8764, 0.309], ["Ge", 0.6264, 0.1236, 0.309], ["Ge", 0.8736, 0.3764, 0.309], ["Ge", 0.6264, 0.6236, 0.309], ["Ge", 0.8736, 0.8764, 0.309], ["Ge", 0.0014, 0.9986, 0.2638], ["Ge", 0.2486, 0.2514, 0.2638], ["Ge", 0.0014, 0.4986, 0.2638], ["Ge", 0.2486, 0.7514, 0.2638], ["Ge", 0.5014, 0.9986, 0.2638], ["Ge", 0.7486, 0.2514, 0.2638], ["Ge", 0.5014, 0.4986, 0.2638], ["Ge", 0.7486, 0.7514, 0.2638], ["Ge", 0.3736, 0.1236, 0.2197], ["Ge", 0.3736, 0.6236, 0.2197], ["Ge", 0.8736, 0.1236, 0.2197], ["Ge", 0.8736, 0.6236, 0.2197], ["Si", 0.1264, 0.3764, 0.2197], ["Si", 0.1264, 0.8764, 0.2197], ["Si", 0.6264, 0.3764, 0.2197], ["Si", 0.6264, 0.8764, 0.2197], ["Si", 0.2486, 0.9986, 0.1766], ["Si", 0.2486, 0.4986, 0.1766], ["Si", 0.7486, 0.9986, 0.1766], ["Si", 0.7486, 0.4986, 0.1766], ["Ge", 0.0014, 0.2514, 0.1765], ["Ge", 0.0014, 0.7514, 0.1765], ["Ge", 0.5014, 0.2514, 0.1765], ["Ge", 0.5014, 0.7514, 0.1765], ["Ge", 0.1264, 0.1236, 0.1324], ["Ge", 0.3736, 0.3764, 0.1324], ["Ge", 0.1264, 0.6236, 0.1324], ["Ge", 0.3736, 0.8764, 0.1324], ["Ge", 0.6264, 0.1236, 0.1324], ["Ge", 0.8736, 0.3764, 0.1324], ["Ge", 0.6264, 0.6236, 0.1324], ["Ge", 0.8736, 0.8764, 0.1324], ["Ge", 0.9971, 0.9981, 0.082], ["Ge", 0.2426, 0.2565, 0.0877], ["Ge", 0.0017, 0.4982, 0.0879], ["Ge", 0.2408, 0.7586, 0.0866], ["Ge", 0.4995, 0.0068, 0.0875], ["Ge", 0.7486, 0.2502, 0.0839], ["Ge", 0.5021, 0.5022, 0.0875], ["Ge", 0.754, 0.752, 0.084], ["Ge", 0.3714, 0.1388, 0.0438], ["Ge", 0.3692, 0.6273, 0.0472], ["Ge", 0.8686, 0.1231, 0.0354], ["Ge", 0.8914, 0.622, 0.0399], ["Si", 0.1215, 0.3776, 0.0426], ["Si", 0.1271, 0.8782, 0.0351], ["Si", 0.6286, 0.388, 0.0408], ["Si", 0.6299, 0.8916, 0.0441], ["Si", 0.2747, 0.9988, 0.9988], ["Si", 0.2468, 0.5046, 0.0033], ["Si", 0.7122, 0.0256, 0.9918], ["Si", 0.7867, 0.4741, 0.9996], ["Ge", 0.9939, 0.2653, 0.9925], ["Ge", 0.0512, 0.7021, 0.9882], ["Ge", 0.4563, 0.3104, 0.0035], ["Ge", 0.4783, 0.7825, 0.0083], ["O", 0.2016, 0.4737, 0.7992], ["Tm", 0.03, 0.7342, 0.6916], ["Tm", 0.0991, 0.0574, 0.5307], ["N", 0.5267, 0.255, 0.5444], ["N", 0.0047, 0.9239, 0.4906], ["Tm", 0.2785, 0.2991, 0.9185], ["Al", 0.9021, 0.9351, 0.8077], ["Al", 0.1063, 0.0722, 0.9244], ["O", 0.2642, 0.845, 0.8166], ["O", 0.4823, 0.7774, 0.5431], ["N", 0.3676, 0.9705, 0.6264], ["O", 0.2408, 0.263, 0.6388], ["O", 0.6126, 0.1175, 0.9726], ["Tm", 0.0705, 0.6373, 0.599], ["N", 0.3471, 0.4121, 0.9759], ["Tm", 0.9188, 0.3847, 0.5392], ["O", 0.1621, 0.0464, 0.8712], ["Al", 0.7546, 0.1617, 0.8417], ["Tm", 0.2315, 0.5202, 0.5085], ["N", 0.8056, 0.8043, 0.7853], ["O", 0.8727, 0.1361, 0.6438], ["N", 0.8873, 0.2639, 0.838], ["Al", 0.1682, 0.3273, 0.5931], ["O", 0.5602, 0.8406, 0.8303], ["Tm", 0.6078, 0.6376, 0.5245], ["Tm", 0.0686, 0.4079, 0.7526], ["O", 0.7674, 0.9517, 0.9535], ["N", 0.1575, 0.7906, 0.6427], ["O", 0.4241, 0.3345, 0.8041], ["Tm", 0.0629, 0.1615, 0.8269], ["O", 0.0511, 0.2106, 0.5707], ["O", 0.7818, 0.5142, 0.554], ["Tm", 0.7152, 0.7999, 0.7239], ["N", 0.9093, 0.4828, 0.8833], ["O", 0.4576, 0.6, 0.8092], ["Tm", 0.8605, 0.8783, 0.9042], ["O", 0.6954, 0.2128, 0.8946], ["O", 0.5601, 0.3385, 0.7235], ["N", 0.8653, 0.3443, 0.4703], ["Tm", 0.709, 0.2317, 0.6698], ["O", 0.9576, 0.7088, 0.9389], ["Al", 0.1109, 0.8021, 0.5081], ["Tm", 0.2002, 0.2023, 0.7003], ["Tm", 0.9333, 0.0871, 0.7165], ["O", 0.1667, 0.2409, 0.7757], ["O", 0.0932, 0.7672, 0.7563], ["O", 0.6108, 0.9449, 0.7518], ["O", 0.6175, 0.6221, 0.4545], ["O", 0.0308, 0.9363, 0.9248], ["O", 0.7452, 0.7009, 0.8969], ["O", 0.5639, 0.0199, 0.5532], ["Tm", 0.1062, 0.4832, 0.8611], ["O", 0.0142, 0.7421, 0.5477], ["O", 0.5927, 0.8321, 0.6708], ["O", 0.4279, 0.7193, 0.6223], ["N", 0.1407, 0.1234, 0.4682], ["O", 0.3696, 0.057, 0.7896], ["Tm", 0.9728, 0.6944, 0.8012], ["O", 0.9728, 0.8407, 0.8466], ["Tm", 0.7556, 0.6076, 0.6125], ["O", 0.7732, 0.4072, 0.6417], ["Tm", 0.8602, 0.8487, 0.5373], ["O", 0.9169, 1.0, 0.576], ["N", 0.1888, 0.6927, 0.4777], ["Al", 0.2671, 0.3308, 0.8065], ["O", 0.7422, 0.5563, 0.9572], ["O", 0.271, 0.4772, 0.8943], ["O", 0.0148, 0.2731, 0.7046], ["N", 0.6742, 0.1377, 0.4716], ["Tm", 0.4082, 0.9476, 0.8412], ["O", 0.4579, 0.2487, 0.9053], ["O", 0.8732, 0.8785, 0.6894], ["N", 0.7835, 0.2284, 0.5592], ["O", 0.1934, 0.295, 0.8551], ["O", 0.1276, 0.663, 0.8451], ["Tm", 0.8, 0.9497, 0.6332], ["Tm", 0.5561, 0.857, 0.6018], ["Tm", 0.3885, 0.5398, 0.5957], ["Tm", 0.2871, 0.8108, 0.5916], ["O", 0.383, 0.8516, 0.4516], ["N", 0.2954, 0.386, 0.562], ["Tm", 0.4722, 0.133, 0.6], ["Tm", 0.5588, 0.4926, 0.7641], ["O", 0.6193, 0.2037, 0.8177], ["Tm", 0.962, 0.4301, 0.6581], ["N", 0.6851, 0.4763, 0.8184], ["O", 0.3068, 0.3276, 0.4776], ["O", 0.242, 0.6339, 0.5671], ["N", 0.3799, 0.9001, 0.9851], ["N", 0.1805, 0.609, 0.9706], ["Al", 0.6779, 0.9111, 0.8034], ["O", 0.6245, 0.0538, 0.6407], ["O", 0.2342, 0.0766, 0.9573], ["O", 0.05, 0.4683, 0.4963], ["N", 0.0454, 0.4401, 0.5978], ["O", 0.953, 0.5, 0.7966], ["N", 0.0129, 0.0245, 0.7791], ["O", 0.7414, 0.7686, 0.4937], ["Al", 0.9042, 0.1545, 0.5889], ["O", 0.4944, 0.0002, 0.9034], ["O", 0.3462, 0.8734, 0.7091], ["N", 0.0453, 0.2246, 0.9359], ["Al", 0.6489, 0.1535, 0.5294], ["Tm", 0.4175, 0.9206, 0.5094], ["O", 0.2256, 0.909, 0.5346], ["Al", 0.8608, 0.5995, 0.9177], ["O", 0.3229, 0.6251, 0.733], ["Al", 0.4398, 0.8758, 0.9325], ["O", 0.2678, 0.3768, 0.7204], ["O", 0.5405, 0.5585, 0.8962], ["Tm", 0.1477, 0.844, 0.8751], ["N", 0.0836, 0.5393, 0.7011], ["Al", 0.5663, 0.1376, 0.9197], ["Tm", 0.499, 0.1849, 0.7679], ["O", 0.3618, 0.5172, 0.6613], ["Tm", 0.5567, 0.3523, 0.8559], ["O", 0.5468, 0.2861, 0.6323], ["Al", 0.8427, 0.4296, 0.8298], ["O", 0.4029, 0.1557, 0.7046], ["Tm", 0.6124, 0.6532, 0.8412], ["N", 0.5193, 0.738, 0.9537], ["N", 0.4612, 0.4995, 0.5014], ["O", 0.3343, 0.8025, 0.8985], ["Tm", 0.4219, 0.3356, 0.6785], ["O", 0.5768, 0.5476, 0.5876], ["Tm", 0.1949, 0.9416, 0.7631], ["Tm", 0.499, 0.9878, 0.6934], ["N", 0.7402, 0.7959, 0.5914], ["Tm", 0.2816, 0.6554, 0.7969], ["Tm", 0.8763, 0.3038, 0.9106], ["Al", 0.6296, 0.642, 0.932], ["O", 0.1507, 0.0153, 0.6978], ["Tm", 0.6535, 0.3671, 0.5816], ["Al", 0.2456, 0.5234, 0.701], ["N", 0.7787, 0.0013, 0.8386], ["O", 0.761, 0.1421, 0.723], ["Tm", 0.3544, 0.615, 0.9265], ["N", 0.8726, 0.3705, 0.9768], ["Tm", 0.4455, 0.7031, 0.6891], ["Al", 0.4092, 0.3445, 0.5219], ["O", 0.9211, 0.6305, 0.6444], ["O", 0.6025, 0.6396, 0.7244], ["Al", 0.247, 0.9196, 0.6668]]}, "structure_after_r2scan": {"lattice_angstrom": [[11.229, 0.0, 0.0], [0.0, 11.229, 0.0], [0.0, 0.0, 31.801]], "sites_fractional": [["Ge", 0.0355, 0.0072, 0.4423], ["Ge", 0.232, 0.2268, 0.4412], ["Ge", 0.9712, 0.4429, 0.4469], ["Ge", 0.2612, 0.7555, 0.4351], ["Ge", 0.551, 0.0352, 0.4508], ["Ge", 0.7582, 0.2458, 0.4424], ["Ge", 0.4994, 0.5032, 0.4462], ["Ge", 0.7198, 0.7324, 0.4394], ["Ge", 0.3886, 0.1186, 0.4004], ["Ge", 0.3733, 0.6128, 0.3941], ["Ge", 0.8796, 0.1125, 0.3976], ["Ge", 0.8778, 0.6143, 0.4031], ["Si", 0.1212, 0.3649, 0.3966], ["Si", 0.1347, 0.8784, 0.3918], ["Si", 0.6247, 0.372, 0.3989], ["Si", 0.6222, 0.8878, 0.3979], ["Si", 0.258, 0.005, 0.3534], ["Si", 0.2431, 0.4924, 0.3535], ["Si", 0.7507, 0.9957, 0.3536], ["Si", 0.7484, 0.4985, 0.3561], ["Ge", 0.997, 0.2451, 0.3533], ["Ge", 0.9988, 0.7483, 0.3554], ["Ge", 0.4995, 0.2521, 0.3544], ["Ge", 0.5017, 0.7523, 0.3549], ["Ge", 0.1264, 0.1236, 0.309], ["Ge", 0.3736, 0.3764, 0.309], ["Ge", 0.1264, 0.6236, 0.309], ["Ge", 0.3736, 0.8764, 0.309], ["Ge", 0.6264, 0.1236, 0.309], ["Ge", 0.8736, 0.3764, 0.309], ["Ge", 0.6264, 0.6236, 0.309], ["Ge", 0.8736, 0.8764, 0.309], ["Ge", 0.0014, 0.9986, 0.2638], ["Ge", 0.2486, 0.2514, 0.2638], ["Ge", 0.0014, 0.4986, 0.2638], ["Ge", 0.2486, 0.7514, 0.2638], ["Ge", 0.5014, 0.9986, 0.2638], ["Ge", 0.7486, 0.2514, 0.2638], ["Ge", 0.5014, 0.4986, 0.2638], ["Ge", 0.7486, 0.7514, 0.2638], ["Ge", 0.3736, 0.1236, 0.2197], ["Ge", 0.3736, 0.6236, 0.2197], ["Ge", 0.8736, 0.1236, 0.2197], ["Ge", 0.8736, 0.6236, 0.2197], ["Si", 0.1264, 0.3764, 0.2197], ["Si", 0.1264, 0.8764, 0.2197], ["Si", 0.6264, 0.3764, 0.2197], ["Si", 0.6264, 0.8764, 0.2197], ["Si", 0.2486, 0.9986, 0.1766], ["Si", 0.2486, 0.4986, 0.1766], ["Si", 0.7486, 0.9986, 0.1766], ["Si", 0.7486, 0.4986, 0.1766], ["Ge", 0.0014, 0.2514, 0.1765], ["Ge", 0.0014, 0.7514, 0.1765], ["Ge", 0.5014, 0.2514, 0.1765], ["Ge", 0.5014, 0.7514, 0.1765], ["Ge", 0.1264, 0.1236, 0.1324], ["Ge", 0.3736, 0.3764, 0.1324], ["Ge", 0.1264, 0.6236, 0.1324], ["Ge", 0.3736, 0.8764, 0.1324], ["Ge", 0.6264, 0.1236, 0.1324], ["Ge", 0.8736, 0.3764, 0.1324], ["Ge", 0.6264, 0.6236, 0.1324], ["Ge", 0.8736, 0.8764, 0.1324], ["Ge", 0.9946, 0.9964, 0.0825], ["Ge", 0.2429, 0.2559, 0.0883], ["Ge", 0.9999, 0.4985, 0.0887], ["Ge", 0.2398, 0.7582, 0.0872], ["Ge", 0.499, 0.0058, 0.0881], ["Ge", 0.7479, 0.2491, 0.0848], ["Ge", 0.5001, 0.5031, 0.0885], ["Ge", 0.7534, 0.752, 0.0852], ["Ge", 0.3674, 0.1324, 0.0441], ["Ge", 0.366, 0.6248, 0.048], ["Ge", 0.8642, 0.1199, 0.0359], ["Ge", 0.8856, 0.6202, 0.0409], ["Si", 0.1181, 0.3749, 0.0441], ["Si", 0.1221, 0.8738, 0.0359], ["Si", 0.6258, 0.3863, 0.0425], ["Si", 0.6265, 0.8863, 0.045], ["Si", 0.2688, 0.9919, 0.0], ["Si", 0.2416, 0.5021, 0.0059], ["Si", 0.7055, 0.0211, 0.9939], ["Si", 0.7823, 0.4712, 0.0019], ["Ge", 0.989, 0.2631, 0.9946], ["Ge", 0.0454, 0.6969, 0.9896], ["Ge", 0.447, 0.3119, 0.0083], ["Ge", 0.4746, 0.7786, 0.0098], ["O", 0.1907, 0.4661, 0.8016], ["Tm", 0.023, 0.7309, 0.6936], ["Tm", 0.0848, 0.0555, 0.5315], ["N", 0.5168, 0.2518, 0.5453], ["N", 0.9943, 0.9222, 0.4901], ["Tm", 0.2643, 0.289, 0.9213], ["Al", 0.8932, 0.9274, 0.8097], ["Al", 0.0954, 0.0654, 0.9267], ["O", 0.2544, 0.8406, 0.8195], ["O", 0.4704, 0.7766, 0.544], ["N", 0.3577, 0.9674, 0.6284], ["O", 0.2347, 0.2587, 0.6392], ["O", 0.6045, 0.1136, 0.976], ["Tm", 0.0599, 0.6359, 0.5993], ["N", 0.3408, 0.4059, 0.9793], ["Tm", 0.9139, 0.3821, 0.541], ["O", 0.1506, 0.0406, 0.8736], ["Al", 0.7426, 0.1527, 0.8449], ["Tm", 0.2245, 0.5191, 0.5087], ["N", 0.796, 0.7972, 0.7877], ["O", 0.8613, 0.132, 0.6441], ["N", 0.8738, 0.2563, 0.8411], ["Al", 0.1616, 0.3254, 0.594], ["O", 0.5526, 0.835, 0.8328], ["Tm", 0.598, 0.6393, 0.5256], ["Tm", 0.0577, 0.3991, 0.7544], ["O", 0.7589, 0.9483, 0.9551], ["N", 0.1494, 0.7853, 0.6441], ["O", 0.4126, 0.327, 0.8071], ["Tm", 0.0508, 0.1545, 0.8289], ["O", 0.0391, 0.2106, 0.5715], ["O", 0.7789, 0.5131, 0.5566], ["Tm", 0.7055, 0.7942, 0.7253], ["N", 0.8965, 0.4755, 0.8851], ["O", 0.4442, 0.5959, 0.815], ["Tm", 0.8483, 0.8714, 0.9051], ["O", 0.6845, 0.2049, 0.8979], ["O", 0.5467, 0.3355, 0.7268], ["N", 0.8614, 0.3429, 0.4703], ["Tm", 0.7006, 0.2269, 0.6701], ["O", 0.9516, 0.7016, 0.9404], ["Al", 0.1015, 0.802, 0.5077], ["Tm", 0.1903, 0.1959, 0.7005], ["Tm", 0.9224, 0.0776, 0.718], ["O", 0.1566, 0.2329, 0.7776], ["O", 0.0903, 0.759, 0.7591], ["O", 0.6021, 0.9385, 0.7541], ["O", 0.611, 0.62, 0.4549], ["O", 0.0181, 0.9311, 0.927], ["O", 0.7366, 0.6944, 0.8992], ["O", 0.5551, 0.0174, 0.5548], ["Tm", 0.0954, 0.4743, 0.8635], ["O", 0.0067, 0.7427, 0.5477], ["O", 0.5836, 0.8272, 0.6724], ["O", 0.4177, 0.717, 0.6232], ["N", 0.1328, 0.122, 0.4684], ["O", 0.3604, 0.0498, 0.7904], ["Tm", 0.9639, 0.686, 0.803], ["O", 0.9641, 0.833, 0.8483], ["Tm", 0.7465, 0.6054, 0.6145], ["O", 0.7646, 0.4036, 0.6431], ["Tm", 0.8512, 0.8475, 0.5375], ["O", 0.9092, 0.9988, 0.576], ["N", 0.181, 0.6925, 0.478], ["Al", 0.2559, 0.3227, 0.8084], ["O", 0.7353, 0.5512, 0.9598], ["O", 0.259, 0.468, 0.8985], ["O", 0.0052, 0.2665, 0.7055], ["N", 0.6683, 0.1386, 0.4726], ["Tm", 0.4001, 0.9429, 0.8429], ["O", 0.4478, 0.2425, 0.9104], ["O", 0.8645, 0.8785, 0.6917], ["N", 0.7742, 0.226, 0.5597], ["O", 0.1831, 0.2872, 0.8572], ["O", 0.1183, 0.6552, 0.8482], ["Tm", 0.7906, 0.9467, 0.6345], ["Tm", 0.5463, 0.8554, 0.603], ["Tm", 0.3784, 0.5385, 0.5972], ["Tm", 0.2769, 0.8099, 0.5915], ["O", 0.3759, 0.8525, 0.4522], ["N", 0.2868, 0.3844, 0.5624], ["Tm", 0.4612, 0.1313, 0.602], ["Tm", 0.5383, 0.4911, 0.7664], ["O", 0.6051, 0.192, 0.8219], ["Tm", 0.9542, 0.4276, 0.6596], ["N", 0.6713, 0.4683, 0.8202], ["O", 0.2993, 0.3245, 0.4785], ["O", 0.2319, 0.6316, 0.5676], ["N", 0.3765, 0.8959, 0.987], ["N", 0.1743, 0.6041, 0.9727], ["Al", 0.6696, 0.9042, 0.8055], ["O", 0.6134, 0.05, 0.6422], ["O", 0.2259, 0.0675, 0.9586], ["O", 0.0431, 0.4681, 0.4972], ["N", 0.0393, 0.438, 0.5994], ["O", 0.9413, 0.4907, 0.7989], ["N", 0.0028, 0.0168, 0.7808], ["O", 0.7311, 0.7675, 0.494], ["Al", 0.8934, 0.1522, 0.5894], ["O", 0.4872, 0.9946, 0.9057], ["O", 0.336, 0.8659, 0.7105], ["N", 0.0395, 0.2201, 0.9384], ["Al", 0.6397, 0.151, 0.5308], ["Tm", 0.4085, 0.9224, 0.5101], ["O", 0.2141, 0.909, 0.5343], ["Al", 0.8529, 0.5932, 0.9197], ["O", 0.3244, 0.6096, 0.7367], ["Al", 0.4334, 0.8693, 0.9341], ["O", 0.2569, 0.3693, 0.7218], ["O", 0.5329, 0.5479, 0.8994], ["Tm", 0.1372, 0.8376, 0.8776], ["N", 0.0753, 0.5353, 0.7045], ["Al", 0.5568, 0.1309, 0.923], ["Tm", 0.4911, 0.1817, 0.7697], ["O", 0.3504, 0.515, 0.6631], ["Tm", 0.5441, 0.3457, 0.859], ["O", 0.539, 0.2849, 0.6334], ["Al", 0.8294, 0.4214, 0.8318], ["O", 0.3943, 0.152, 0.7057], ["Tm", 0.6051, 0.6469, 0.8438], ["N", 0.5125, 0.7319, 0.955], ["N", 0.4547, 0.4973, 0.5018], ["O", 0.3256, 0.7979, 0.9008], ["Tm", 0.413, 0.3327, 0.68], ["O", 0.568, 0.5469, 0.5879], ["Tm", 0.1875, 0.9364, 0.7649], ["Tm", 0.4882, 0.9831, 0.6954], ["N", 0.7322, 0.7932, 0.5923], ["Tm", 0.2687, 0.6497, 0.7992], ["Tm", 0.8641, 0.2961, 0.9132], ["Al", 0.6217, 0.634, 0.9343], ["O", 0.1405, 0.0076, 0.6993], ["Tm", 0.644, 0.3665, 0.5821], ["Al", 0.237, 0.5171, 0.7041], ["N", 0.7708, 0.9924, 0.8419], ["O", 0.7506, 0.1382, 0.724], ["Tm", 0.3467, 0.6097, 0.9272], ["N", 0.8679, 0.3679, 0.9794], ["Tm", 0.4349, 0.6975, 0.6902], ["Al", 0.4009, 0.3423, 0.5226], ["O", 0.9136, 0.6262, 0.6471], ["O", 0.5919, 0.635, 0.7265], ["Al", 0.2378, 0.914, 0.668]]}, "definitions": "The barrier for holes is the channel's valence edge less the insulator's, and that for electrons is the insulator's conduction edge less the channel's. By our own rule, the glass's valence edge passes over one filled level for every 20 anions, which in oxides usually puts it 0.2 to 0.7 eV under the highest, and with nitrogen can put it further. Its conduction edge passes over up to as many empty levels that are spread over fewer than ten atoms.", "run_times": ["r²SCAN and HSE06 on the channel's crystal in our DFT code (8 atoms): 227 s on 16 vCPUs (AMD EPYC).", "melt, quench and vibrations of the glass with PET-MAD, 6 runs (106 atoms): 1,789 to 2,173 s each on 4 vCPUs (AMD EPYC).", "r²SCAN relaxation of the glass in our DFT code, 6 runs (106 atoms): 152 to 330 s each on 16 vCPUs (AMD EPYC, Intel Xeon).", "levels of the glass in our DFT code, once with HSE06 and twice with dielectric-dependent PBE0, 6 runs (106 atoms): 190 to 588 s each on 16 vCPUs (AMD EPYC, Intel Xeon).", "melt and quench of the insulator on the channel with PET-MAD, 10 runs (231 atoms): 570 to 1,096 s each on 16 vCPUs (AMD EPYC, Intel Xeon).", "r²SCAN relaxation of the stack in our DFT code, 10 runs (231 atoms): 243 to 454 s each on 16 vCPUs (AMD EPYC)."]}